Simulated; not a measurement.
{"formula": "Rb2YPuTe4", "space_group": "P2/m", "property": "band gap", "method": {"name": "HSE06, without phonons or spin–orbit coupling", "program": "dft", "known_error": "We have no test on such magnets, and in our tests on four magnetic dioxides of actinides HSE06 missed the measured gap by 0.3 eV on average."}, "notes": ["Whether the gap is direct is judged in the zone of the magnetic cell, which is twice as large as the crystal's primitive cell and folds its bands.", "HSE06 with spin–orbit coupling isn't set up here for magnets.", "Spin–orbit coupling, which is left out, splits a partly filled f shell, and may change this gap markedly.", "The remaining notes are on the crystal's structure and ground state.", "A partly filled 5f shell has several states in r²SCAN, and a calculation can end in one that is up to 0.1 eV per atom above the lowest, with another gap and another ranking of the magnetic orders.", "r²SCAN+rVV10 can choose the wrong magnetic order, or give one to a crystal that really has none."], "caution": "The crystal's structure or ground state is in some doubt; see the notes after the results.", "structure": {"cell": {"a": 7.855, "b": 4.571, "c": 8.804, "beta": 107.46}, "sites": [["Rb", "1a", 0, 0, 0], ["Rb", "1e", 0.5, 0.5, 0], ["Y", "1f", 0, 0.5, 0.5], ["Pu", "1g", 0.5, 0, 0.5], ["Te", "2m", 0.2299, 0, 0.7024], ["Te", "2n", 0.2611, 0.5, 0.2965]], "relaxed_in": "r²SCAN+rVV10", "starting_structure": "a calculated one from the Alexandria database"}, "values": {"band_gap_eV": 1.96, "gap_type": "direct", "least_direct_gap_eV": 1.96, "band_gap_with_spin_orbit_eV": null}, "ground_state": {"method": "r²SCAN+rVV10", "program": "dft", "energy_above_hull_meV_per_atom": 0, "band_gap_eV": 0.81, "band_gap_with_spin_orbit_eV": 0.78, "magnetic_order": "antiferromagnetic"}, "notes_on_the_results": {"notes": ["The remaining notes are on the crystal's structure and ground state.", "The ground state's moments on plutonium are the spins alone, without the orbital moments that spin–orbit coupling brings. The real moments on plutonium, and their order, may be quite different, or they may vanish."]}, "run_times": {"this_property": ["HSE06 single point with band energies, 2 runs (16 atoms, 20 k-points, bands at 9 k-points, spin-polarised): 14 to 18 min each on 32 vCPUs (Intel Xeon).", "PBEsol+U single point, 2 runs (16 atoms, 6 k-points, spin-polarised): 16 to 31 s each on 4 vCPUs (AMD EPYC).", "PBEsol+U search for the lowest filling of the orbitals (16 atoms, 6 k-points, spin-polarised, light settings): 2.5 min on 4 vCPUs (AMD EPYC).", "Together these used 17 vCPU-hours."]}}